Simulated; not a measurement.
{"formula": "Ba3FeTa2O9", "space_group": "C2/m", "property": "magnetic ordering temperature, exchange couplings and magnons", "method": {"name": "r²SCAN+U (U = 2.5 eV on Fe) fit to collinear orders' energies, with a classical Monte Carlo", "program": "The DFT code and UppASD 6.0.2", "known_error": "On oxides and fluorides with a U it was mostly too low, and came within a quarter of the measured ordering temperature for 7 of 9 in our first test but only 1 of 11 in a second, where it gave 0.1 to 2 times the measured one, and it was far too high for a ferromagnetic iodide."}, "notes": ["These values belong to the calculated collinear order, which may well not be the real one, and another order would have others.", "The couplings are from the energies of collinear orders, with the relaxed crystal held. 17 runs were made, in cells of up to 60 atoms. The k-meshes have 12 to 24 points.", "The Curie–Weiss temperature is much rougher than an ordering temperature, and can have the wrong sign where couplings compete.", "A coupling's neighbours are the number of such pairs that an atom of its first site has, on average.", "With the same couplings, quantum spins S would have mean-field and Curie–Weiss temperatures (S + 1)/S times as large as these classical ones.", "With a U the couplings and magnons may still be too strong. Classical spins order too low, which can hide that in the temperature.", "The values leave out spin–orbit coupling.", "The remaining notes are on the crystal's structure and ground state.", "In our tests on oxides, the gap in r²SCAN with a U missed measured ones by 0.5 eV on average, and was about as often too wide as too narrow.", "r²SCAN+U can choose the wrong magnetic order, or give one to a crystal that really has none.", "With a U, an order of the d orbitals can distort a crystal far more than it really does."], "caution": "Some of these results are doubtful; see the notes after them.", "values": {"neel_temperature_K": null, "mean_field_temperature_K": 4.4, "curie_weiss_temperature_K": -5.6, "model_keeps_the_order": null, "magnon_bandwidth_meV": null, "mean_spins_with_what_they_induce_μB": {"Fe": 4.0}, "chief_couplings": [{"pair": "Fe–Fe", "distance_Å": 5.76, "neighbours": 2, "spins": "opposed", "J_meV": -0.57}, {"pair": "Fe–Fe", "distance_Å": 9.2, "neighbours": 4, "spins": "half opposed", "J_meV": -0.08}]}, "structure": {"cell": {"a": 10.09, "b": 5.759, "c": 7.159, "beta": 90.31}, "sites": [["Ba", "2a", 0, 0, 0], ["Ba", "4i", 0.3346, 0, 0.6615], ["Fe", "2c", 0, 0, 0.5], ["Ta", "4i", 0.3334, 0, 0.174], ["O", "2b", 0, 0.5, 0], ["O", "4e", 0.25, 0.25, 0], ["O", "4i", 0.1751, 0, 0.3213], ["O", "8j", 0.0858, 0.2572, 0.6786]], "relaxed_in": "r²SCAN+U (U = 2.5 eV on Fe)", "starting_structure": "a calculated one, made by putting other elements into a structure from the Materials Project or the Crystallography Open Database and relaxing it with the learned potential PET-OMat"}, "ground_state": {"method": "r²SCAN+U", "program": "dft", "energy_above_hull_meV_per_atom": 0, "magnetic_order": "antiferromagnetic"}, "notes_on_the_results": {"notes": ["They are fitted to E = −Σ J e·e over pairs of unit vectors, so a positive J favours parallel spins. There are 7 couplings, out to 9.2 Å, which take in those of longer bonds. Of the couplings, 4 are too small to tell from none, and taken as none. The fit misses the energies by 0.08 meV per spin, where those energies span 1.4 meV per spin. So large a misfit could hide weak couplings that matter, so the results are rough.", "All of one atom's couplings add up to: Fe +1.14 meV. In such a sum each counts as positive where it favours this order. In the model, parallel spins lie 1.3 meV per spin above this order, with the structure held.", "Cooled in UppASD, the model ends in a spiral or canted state, under 0.01 meV per spin below this order. That gain is 0.7% of the cooled state's energy. In that state the Fe–Fe pairs at 9.20 Å that are parallel in this order have a mean cosine of −0.05, and the Fe–Fe pairs at 9.20 Å that are opposed in this order have a mean cosine of −0.04. The gain is under twice what the fit misses its own energies by, so it doesn't show which state is really lower.", "In a classical Monte Carlo (UppASD) the cooled state orders at 0.33 K, against 4.4 K in mean field. Since that state isn't the collinear order that was calculated, only the mean-field figure, which is nearly the same for both, is given as a value. In two directions or three the order has next to no stiffness against a slow twist, since its couplings are weak there, or cancel. The Monte Carlo's figure then rests on what little holds the order together, and on the shape of the sample that was simulated, so it isn't given as a value. Whether and where the real crystal orders would also depend on quantum fluctuations and on the anisotropy, which is left out.", "The remaining notes are on the crystal's structure and ground state.", "The crystal's structure is within 0.1 Å of space group P-3m1.", "The crystal's relaxation began in space group P-3m1 with 15 atoms in the primitive cell, and didn't keep that symmetry.", "The lowest calculated mixture of competing phases rests on the fitted energy of Fe, with which that metal's compounds are usually off by 0.1 eV for each of its atoms, and seldom by over 0.3. Alloys and other metal-rich compounds of Fe are left out in r²SCAN+U, and one of them might lower the mixture."]}, "run_times": {"this_property": ["r²SCAN+U single point, 17 runs (spin-polarised): from 18 s (30 atoms, 24 k-points) to 61 s (60 atoms, 12 k-points) on 16 vCPUs, summing to 13 min.", "UppASD, classical Heisenberg Monte Carlo temperature scan with the model's ground state (2 spins and 6 couplings per cell, supercells of some thousands of spins): 27 s on 16 vCPUs (AMD EPYC).", "Together these used 3.5 vCPU-hours."]}}